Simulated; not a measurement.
{"formula": "Zn2Sn2Sb3P", "space_group": "C2", "property": "relaxed structure and formation energy", "method": {"name": "r²SCAN+rVV10", "program": "dft", "known_error": "On compounds with a large volume per atom in our tests, it missed measured formation enthalpies by 0.06 eV per atom and volumes by 1.7% on average."}, "notes": ["A learned potential took the relaxation's first steps, and DFT finished it. No distortion of lower symmetry was looked for, except any that an order of spins or orbitals brings, so the crystal may be unstable against one.", "The values with spin–orbit coupling rest on a further run, with no atom moved. All the others leave it out.", "The hull is built from a list of measured and predicted phases of these elements, in the same method. Most of those were relaxed by a learned potential and then loosely by DFT, which in a few left the potential's cell as it was.", "A label such as Sb1 counts that element's sites, in the structure's order.", "Our list of phases has no other structure of this formula, so none was compared.", "Its two gaps alone don't show whether spin–orbit coupling has inverted the bands.", "With spin–orbit coupling a gap in r²SCAN+rVV10 is usually too narrow, unless the bands are inverted, so it needn't be nearer the real one than the gap without."], "caution": "Some of these results are doubtful; see the notes after them.", "structure": {"cell": {"a": 13.664, "b": 6.128, "c": 6.107, "beta": 116.4}, "sites": [["Zn", "4c", 0.1146, 0, 0.8398], ["Sn", "4c", 0.1212, 0.4611, 0.3857], ["Sb", "2a", 0, 0.7526, 0], ["Sb", "4c", 0.2494, 0.7284, 0.7825], ["P", "2b", 0, 0.2132, 0.5]], "relaxed_in": "r²SCAN+rVV10", "before_relaxation": {"source": "a calculated one from the Open Quantum Materials Database", "space_group": "C2", "cell": {"a": 13.837, "b": 6.214, "c": 6.186, "beta": 116.24}, "sites": [["Zn", "4c", 0.114, 0, 0.8396], ["Sn", "4c", 0.1216, 0.4599, 0.3866], ["Sb", "2a", 0, 0.7513, 0], ["Sb", "4c", 0.2493, 0.7273, 0.7845], ["P", "2b", 0, 0.212, 0.5]]}}, "values": {"formation_energy_eV_per_atom": -0.108, "energy_above_hull_meV_per_atom": 21, "cohesive_energy_eV_per_atom": 2.89, "band_gap_eV": 0.31, "gap_is_direct": true, "least_direct_gap_eV": 0.31, "density_g_per_cm3": 5.54, "volume_Å3_per_atom": 28.63, "magnetic_order": "none", "formation_energy_with_spin_orbit_eV_per_atom": -0.107, "band_gap_with_spin_orbit_eV": 0.18, "least_direct_gap_with_spin_orbit_eV": 0.18, "dimensions_of_bonding": 3, "is_polar": true, "nearest_neighbours_Å": {"Zn–P": 2.36, "Sn–P": 2.56, "Zn–Sb": 2.62}, "neighbours": {"Zn": "1 P at 2.36 Å and 3 Sb (1 at 2.62, 1 at 2.63 and 1 at 2.66 Å)", "Sn": "1 P at 2.56 Å and 3 Sb (2 at 2.80 and 1 at 2.83 Å)", "Sb1": "2 Zn at 2.66 Å and 2 Sn at 2.83 Å", "Sb2": "2 Zn at 2.62 and 2.63 Å and 2 Sn at 2.80 Å", "P": "2 Zn at 2.36 Å and 2 Sn at 2.56 Å [PZn₂Sn₂ tetrahedron]"}, "shortest_distances_of_other_pairs_Å": {"Zn–Zn": 3.93, "Zn–Sn": 3.99}, "lowest_mixture_of_other_formulas": [{"formula": "ZnSnSb2", "space_group": "I-42d", "share_of_atoms": 0.75, "formation_energy_eV_per_atom": -0.083, "structure_is_from": "the Materials Project"}, {"formula": "ZnSnP2", "space_group": "I-42d", "share_of_atoms": 0.25, "formation_energy_eV_per_atom": -0.266, "structure_is_from": "the Materials Project"}], "energy_above_that_mixture_meV_per_atom": 21}, "notes_on_the_results": {"notes": ["With a gap as narrow as this crystal's, r²SCAN+rVV10 can put the wrong valley lowest, as it does in Ge.", "The formation energy is relative to hcp Zn, grey Sn, rhombohedral Sb and black P (measured enthalpies start from red P or else from white P, which lies higher).", "No moments survive from a start with parallel spins.", "The band gap is direct, at Γ.", "In r²SCAN+rVV10, a gap as narrow as this crystal's is often half the real one, or less."]}, "run_times": {"relaxation_and_ground_state": ["The learned potential PET-MAD, first guess at the structure, which DFT may not use (8 atoms): 16 s on 4 vCPUs (AMD EPYC).", "r²SCAN+rVV10 single point, 6 runs (8 atoms): from 8 s (48 k-points, light settings) to 53 s (36 k-points, spin-polarised) on 4 vCPUs (AMD EPYC), summing to 2.7 min.", "r²SCAN+rVV10 relaxation (8 atoms, 75 k-points, 6 steps): 49 s on 16 vCPUs (AMD EPYC).", "r²SCAN+rVV10 single point with band energies (8 atoms, 96 k-points, bands at 185 k-points): 20 s on 16 vCPUs (AMD EPYC).", "r²SCAN+rVV10 single point with band energies, 2 runs (8 atoms, 96 k-points): 24 s (bands at 5 k-points) and 28 s (bands at 12 k-points) on 4 vCPUs (AMD EPYC).", "r²SCAN+rVV10+SOC single point with band energies, 2 runs (8 atoms, 48 k-points): 34 s (bands at 10 k-points) and 3.2 min (with a search for the band edges over many further k-points) on 16 vCPUs (AMD EPYC).", "Together these used 93 vCPU-minutes."]}}